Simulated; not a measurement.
{"formula": "Nb6RuIr5", "space_group": "C2/m", "property": "electric field gradients and quadrupole couplings", "method": {"name": "r²SCAN", "program": "dft", "known_error": "These runs use's own PAW data, which differ from the ground state's."}, "notes": ["The gradients are for atoms at rest. Vzz is the tensor's principal value of largest size. A coupling is the size of eQVzz/h, for the isotope's tabulated quadrupole moment Q (Stone, IAEA, INDC(NDS)-0833, 2021). A site's number counts its element's sites in the structure's order.", "Spin–orbit coupling is left out, which can move the gradients at and beside Ir. In our tests it moved some heavy elements' by next to nothing, and Bi's in Bi₂Se₃ by over half."], "caution": "Some of these results are doubtful; see the notes after them.", "values": {"sites": {"Nb1": {"Vzz_1e21_V_per_m2": -1.13, "asymmetry": 0.3, "isotope": "93Nb", "quadrupole_coupling_size_MHz": 8.72, "highest_NQR_line_MHz": 1.44}, "Nb2": {"Vzz_1e21_V_per_m2": -0.89, "asymmetry": 0.46, "isotope": "93Nb", "quadrupole_coupling_size_MHz": 6.87, "highest_NQR_line_MHz": 1.12}, "Ru": {"Vzz_1e21_V_per_m2": 6.27, "asymmetry": 0.08, "isotope": "101Ru", "quadrupole_coupling_size_MHz": 69.8, "highest_NQR_line_MHz": 20.9}, "Ir1": {"Vzz_1e21_V_per_m2": 9.94, "asymmetry": 0.81, "Vzz_axis": "at 49° to its shortest bond (to Nb)", "isotope": "191Ir", "quadrupole_coupling_size_MHz": 196, "highest_NQR_line_MHz": 108}, "Ir2": {"Vzz_1e21_V_per_m2": 8.79, "asymmetry": 0.66, "Vzz_axis": "at 47° to its shortest bond (to Nb)", "isotope": "191Ir", "quadrupole_coupling_size_MHz": 174, "highest_NQR_line_MHz": 92.8}, "Ir3": {"Vzz_1e21_V_per_m2": 6.87, "asymmetry": 0.28, "Vzz_axis": "at 46° to its shortest bond (to Nb)", "isotope": "191Ir", "quadrupole_coupling_size_MHz": 136, "highest_NQR_line_MHz": 68.7}}}, "structure": {"cell": {"a": 13.812, "b": 5.758, "c": 4.787, "beta": 93.36}, "sites": [["Nb", "4g", 0, 0.2491, 0], ["Nb", "8j", 0.166, 0.2495, 0.6623], ["Ru", "2c", 0, 0, 0.5], ["Ir", "2d", 0, 0.5, 0.5], ["Ir", "4i", 0.1678, 0, 0.1628], ["Ir", "4i", 0.3337, 0, 0.835]], "relaxed_in": "r²SCAN", "starting_structure": "a calculated one from the Alexandria database"}, "ground_state": {"method": "r²SCAN", "program": "dft", "energy_above_hull_meV_per_atom": 47, "magnetic_order": "none"}, "notes_on_the_results": {"notes": ["At Ir1, a coarser mesh of k-points changes the gradient by 9%.", "At Ir2, a coarser mesh of k-points changes the gradient by 11%.", "At Ir3, a coarser mesh of k-points changes the gradient by 14%.", "By Löwdin's projections in the DFT code, Ir1's d orbitals hold 7.91 electrons, and dxy + dx²−y² − (dxz + dyz)/2 − dz² is 0.00, with z along the axis of Vzz; Ir2's d orbitals hold 7.91 electrons, and dxy + dx²−y² − (dxz + dyz)/2 − dz² is −0.01, with z along the axis of Vzz; Ir3's d orbitals hold 7.91 electrons, and dxy + dx²−y² − (dxz + dyz)/2 − dz² is −0.01, with z along the axis of Vzz. These counts move charge from anions to cations, so they compare only between sites with like neighbours, and to about 0.03 electron. A positive imbalance makes Vzz more positive, but uneven p orbitals, which aren't counted, often outweigh it.", "The gradient at Ir1, Ir2 and Ir3 is less sure than the known error says.", "At Nb1, Nb2 and Ru, a coarser mesh of k-points may change the gradient by up to a quarter, or by 0.04 × 10²¹ V/m² where it is small.", "Where the asymmetry is near 1, Vzz's sign and axis say little."]}, "run_times": {"this_property": ["r²SCAN single point with electric field gradients (12 atoms, 1,008 k-points): 66 s on 16 vCPUs (Intel Xeon).", "r²SCAN single point with electric field gradients on a coarser k-mesh as a check (12 atoms, 480 k-points): 78 s on 4 vCPUs (Intel Xeon).", "r²SCAN single point (12 atoms, 480 k-points): 21 s on 16 vCPUs (AMD EPYC).", "Together these used 28 vCPU-minutes."]}}